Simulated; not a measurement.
{"formula": "CsPuSe2", "space_group": "R-3m", "property": "magnetic ground state among collinear orders", "method": {"name": "r²SCAN+rVV10", "program": "dft", "known_error": "On compounds of Ce, Yb and the actinides in our tests, it told rightly whether a magnet has a net moment or is an antiferromagnet in 29 of 41, and gave moments to 30 of 43 that have no magnetic order."}, "notes": ["The moments are spins alone, and a site's is that within a sphere whose radius is about 0.4 of its atom's shortest bond.", "The values with spin–orbit coupling rest on a further run, with no atom moved and the spins started along c. All the others leave it out. A small change in an actinide's spin doesn't show that the coupling matters little.", "A partly filled 5f shell has several states in r²SCAN, and a calculation can end in one that is up to 0.1 eV per atom above the lowest, with another gap and another ranking of the magnetic orders.", "The moments on plutonium are the spins alone, without the orbital moment, which opposes the spin and is usually as large or larger. The real moments on plutonium, and their order, may be quite different, or they may vanish. With five 5f electrons plutonium's real moment is about 1 μB at most, and with six it is zero, so a larger spin here doesn't mean a larger real moment.", "r²SCAN puts the filled 5f levels of plutonium too high and the empty ones too low, so the real gap may be much wider than r²SCAN's."], "caution": "Some of these results are doubtful; see the notes after them.", "values": {"magnetic_order": "ferromagnetic", "kind_of_order_is_decided_in_this_method": false, "net_moment_μB_per_formula_unit": 5.0, "magnetisation_T": 0.43, "site_moments_μB": {"Pu": 4.84, "Se": -0.07}, "with_spin_orbit": {"sizes_of_spin_moments_μB": {"Pu": 4.66}, "net_spin_moment_μB_per_formula_unit": 4.85}, "without_it_on_the_same_k_points": {"sizes_of_spin_moments_μB": {"Pu": 4.84}, "net_spin_moment_μB_per_formula_unit": 5.0}, "list_of_orders_from_another_structure_or_filling": [{"order": "spins opposed in none of the Pu–Pu pairs at 4.32 Å and all at 8.64 Å", "energy_meV_per_magnetic_atom": -0.1}, {"order": "parallel spins", "energy_meV_per_magnetic_atom": 0}, {"order": "spins opposed in all of the Pu–Pu pairs at 4.32 Å and none at 8.64 Å", "energy_meV_per_magnetic_atom": 11.6}, {"order": "spins opposed in all of the Pu–Pu pairs at 4.32 Å and all at 8.64 Å", "energy_meV_per_magnetic_atom": 11.8}]}, "structure": {"cell": {"a": 4.341, "c": 24.81}, "sites": [["Cs", "3a", 0, 0, 0], ["Pu", "3b", 0, 0, 0.5], ["Se", "6c", 0, 0, 0.2293]], "relaxed_in": "r²SCAN+rVV10", "starting_structure": "a calculated one from the Alexandria database"}, "ground_state": {"method": "r²SCAN+rVV10", "program": "dft", "energy_above_hull_meV_per_atom": 0}, "notes_on_the_results": {"notes": ["By their coarse meshes of k-points, the list's energies can be several meV off.", "The runs in the list of orders had another structure, spin state or filling of the orbitals than the ground state, so their energies don't measure the coupling of its spins.", "The magnetic order is undecided, since the lowest states are too close to rank with confidence. One of them has opposed spins and no net moment, and the values are for another.", "This is the lowest state found from 13 collinear starts. The list's distances and energies, per Pu, are from rougher runs with fewer k-points, on one structure close to the final one. With the two compared states relaxed and with the full k-points, the best other state lies within 0.1 meV per Pu of it. The list leaves out further states, from +14.5 up.", "Parallel spins gain 115 meV per Pu on leaving the crystal's symmetry, under which the electrons share a degenerate level's orbitals equally. That comes from filling some of those orbitals rather than others, together with the distortion, and mostly from the filling if the atoms hardly move.", "Spin–orbit coupling, which the search of orders leaves out, splits an f shell's levels by itself, so the real crystal may gain nothing by distorting.", "A distortion to a lower symmetry strains the crystal by up to 0.9%, which is averaged out in the structure that is given."]}}